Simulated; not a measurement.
{"formula": "Ag(NO3)2", "space_group": "P2_1/c", "property": "relaxed structure and formation energy", "method": {"name": "r²SCAN+rVV10", "program": "dft", "known_error": "On layered crystals in our tests, it missed measured formation enthalpies by 0.08 eV per atom and volumes by 1.9% on average. Its competing phases and elements may have used one too. Put on one zero, their energies agreed within 0.13 meV per atom in nine of ten, but about one magnetic run in fifty ended in another state."}, "notes": ["A learned potential took the relaxation's first steps, and DFT finished it. No distortion of lower symmetry was looked for, except any that an order of spins or orbitals brings, so the crystal may be unstable against one.", "The hull is built from a list of measured and predicted phases of these elements, in the same method. Most of those were relaxed by a learned potential and then loosely by DFT, which in a few left the potential's cell as it was.", "In our tests the cohesive energies of 22 transition metals missed by 0.4 eV per atom on average, and a compound carries its elements' errors in proportion.", "A label such as O1 counts that element's sites, in the structure's order.", "The formation energy is relative to fcc Ag, N₂ molecules and O₂ molecules.", "Without a U, the gap in r²SCAN+rVV10 of a compound with moments on an open d shell can be several times too narrow.", "r²SCAN+rVV10 can choose the wrong magnetic order, or give one to a crystal that really has none."], "caution": "Some of these results are doubtful; see the notes after them.", "structure": {"cell": {"a": 4.392, "b": 6.336, "c": 8.26, "beta": 108.83}, "sites": [["Ag", "2a", 0, 0, 0], ["N", "4e", 0.3088, 0.1845, 0.3295], ["O", "4e", 0.0336, 0.2069, 0.2173], ["O", "4e", 0.3751, 0.198, 0.9608], ["O", "4e", 0.5053, 0.058, 0.3141]], "relaxed_in": "r²SCAN+rVV10", "before_relaxation": {"source": "a guess, made by putting other elements into another crystal's structure, and relaxing or resizing it with learned potentials", "space_group": "P2_1/c", "cell": {"a": 4.974, "b": 6.319, "c": 8.4, "beta": 107.16}, "sites": [["Ag", "2a", 0, 0, 0], ["N", "4e", 0.2736, 0.1866, 0.3225], ["O", "4e", 0.0282, 0.1975, 0.2197], ["O", "4e", 0.3246, 0.1974, 0.9509], ["O", "4e", 0.4544, 0.0711, 0.3012]]}}, "values": {"formation_energy_eV_per_atom": -0.3, "energy_above_hull_meV_per_atom": 0, "cohesive_energy_eV_per_atom": 3.62, "band_gap_eV": 0.41, "gap_is_direct": false, "least_direct_gap_eV": 0.94, "density_g_per_cm3": 3.54, "volume_Å3_per_atom": 12.09, "magnetic_order": "ferromagnetic", "kind_of_order_is_decided_in_this_method": false, "net_moment_μB_per_formula_unit": 1.0, "dimensions_of_bonding": 2, "is_polar": false, "nearest_neighbours_Å": {"N–O": 1.21, "Ag–O": 2.18}, "neighbours": {"Ag": "10 O (4 at 2.18 to 2.19 and 6 at 2.84 to 3.02 Å) [2 more O at 3.57 Å]", "N": "3 O (1 at 1.21 and 2 at 1.27 Å)", "O1": "1 N at 1.27 Å and 1 Ag at 2.19 Å (N–O–Ag 109°)", "O2": "1 N at 1.27 Å and 2 Ag at 2.18 and 2.94 Å", "O3": "1 N at 1.21 Å and 1 Ag at 2.84 Å (N–O–Ag 79°)"}, "shortest_distances_of_other_pairs_Å": {"Ag–N": 2.87}, "lowest_mixture_of_other_formulas": [{"formula": "Ag(NO2)(NO3)4", "space_group": "P2_1/c", "share_of_atoms": 0.556, "formation_energy_eV_per_atom": -0.237, "structure_is_by_analogy": true}, {"formula": "AgNO3", "space_group": "Pbca", "share_of_atoms": 0.417, "formation_energy_eV_per_atom": -0.34, "structure_is_from": "the Materials Project"}, {"formula": "O2", "space_group": "C2/m", "share_of_atoms": 0.028, "formation_energy_eV_per_atom": -0.068, "structure_is_from": "the Materials Project"}], "energy_above_that_mixture_meV_per_atom": -24}, "notes_on_the_results": {"notes": ["Another state ties with parallel spins, which are shown by convention.", "Through its 10 O, Ag shares edges with 2 Ag and 4 N, and corners with 4 Ag and 2 N. Through its 3 O, N shares edges with 2 Ag, and a corner with 1 Ag.", "The strongest bonds, judged by their lengths, form layers, and the shortest contact between those is O–O at 2.73 Å.", "Another structure of this formula, one from Alexandria in space group I4_1/amd, lies 53 meV per atom above the crystal.", "The magnetic order is undecided, since the lowest states are too close to rank with confidence.", "The gap depends on the order: in r²SCAN+rVV10 and on the same k-points, another state, with opposed spins and no net moment, has a gap that is 0.26 eV wider.", "The band gap runs from the top of the valence bands at Γ in the majority spin to the bottom of the conduction bands at the zone-boundary point k = (0.5, 0, 0) in the other. The least direct gap within one spin lies at Γ. Here k is in the reciprocal axes of the conventional cell."]}, "run_times": {"relaxation_and_ground_state": ["The learned potential PET-MAD, first guess at the structure, which DFT may not use (18 atoms): 12 s on 4 vCPUs (AMD EPYC).", "r²SCAN+rVV10 single point, 2 runs (18 atoms): 9 s (90 k-points, light settings) and 18 s (40 k-points, spin-polarised) on 4 vCPUs (AMD EPYC).", "r²SCAN+rVV10 single point, 19 runs (spin-polarised): from 8 s (18 atoms, 90 k-points, light settings) to 30 s (36 atoms, 48 k-points, light settings) on 16 vCPUs, summing to 4.6 min.", "r²SCAN+rVV10 relaxation, 6 runs (spin-polarised): from 12 s (18 atoms, 90 k-points, 2 steps) to 50 s (36 atoms, 96 k-points, 4 steps) on 16 vCPUs (AMD EPYC), summing to 2.8 min.", "r²SCAN+rVV10 single point with band energies, 2 runs (18 atoms, 192 k-points, spin-polarised): 25 s (bands at 208 k-points) and 25 s (bands at 40 k-points) on 16 vCPUs (AMD EPYC).", "Together these used 2.2 vCPU-hours."]}}